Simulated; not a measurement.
{"formula": "KNpSnCl6", "space_group": "P-31c", "property": "orbital make-up of the electronic states", "method": {"name": "r²SCAN+U (U = 1 eV on Np), with Löwdin's projections of the states", "program": "dft", "known_error": "We haven't tested it with a U on an f shell, and without a U another choice of orbitals often changes a share by 10 to 60% of itself, and typically moves a centre by 0.1 eV, or by 0.3 for an early metal's d and 0.7 for a metal's p."}, "notes": ["The DFT code projects the states on free atoms' orbitals, made orthogonal by Löwdin's method, and our own script averages over energy, so counts and shares are approximate.", "A shell's centre is the mean energy of the middle 80% of its filled states, over all its element's atoms, and its marks are the means around their 10% and 90% points. Its count includes its share of the bonds, so a formally empty shell has one too.", "Energies are from the valence-band top, and states are counted down to −12 eV, or −17 for K 3p, Np 6d, Sn 5s, Sn 5p and Cl 3p. A shell may have gaps between its marks, so its centre is a mean and needn't be a level. Weight in a distant band can pull a mark far out, and the centre too.", "The U lowers the filled states of the shell that it acts on and raises the empty ones, so these figures depend on its size.", "In reality the 5f states of Np are much changed by spin–orbit coupling and by correlation, which are left out, so their figures are only a rough guide.", "The shares of the highest filled and the lowest empty state are means over any states that are degenerate with them. Those within 0.3 eV can differ, since a flatter band nearby can outweigh that state.", "The rest of the states lies in shells that aren't named, such as most elements' outer s, or in no orbital, as between the atoms. Most metals' empty p shells aren't projected on, so their neighbours' counts and shares take in part of that weight.", "The d shell of Np is wide enough to take in part of the neighbours' states, so its weight in the filled states can be too high.", "These states are calculated without spin–orbit coupling, which would split Sn 5p.", "The remaining notes are on the crystal's structure and ground state.", "The ground state's moments on neptunium are the spins alone, without the orbital moments that spin–orbit coupling brings. The real moments on neptunium, and their order, may be quite different, or they may vanish.", "With spin–orbit coupling a gap in r²SCAN+U is usually too narrow, so it needn't be nearer the real one than the gap without.", "r²SCAN+U can choose the wrong magnetic order, or give one to a crystal that really has none."], "caution": "The crystal's structure or ground state is in some doubt; see the notes after the results.", "values": {"filled_shells": {"K 3p": {"electrons_per_atom": 6.0, "centre_eV": -13.17, "lower_mark_eV": -13.2, "upper_mark_eV": -13.1}, "Np 6d": {"electrons_per_atom": 1.6, "centre_eV": null, "lower_mark_eV": null, "upper_mark_eV": -2.6}, "Np 5f": {"electrons_per_atom": 4.2, "centre_eV": -0.29, "lower_mark_eV": -2.0, "upper_mark_eV": 0.0}, "Sn 5s": {"electrons_per_atom": 2.0, "centre_eV": -5.03, "lower_mark_eV": -7.4, "upper_mark_eV": -1.0}, "Sn 5p": {"electrons_per_atom": 1.2, "centre_eV": null, "lower_mark_eV": null, "upper_mark_eV": -3.5}, "Cl 3p": {"electrons_per_atom": 5.5, "centre_eV": -3.16, "lower_mark_eV": -4.2, "upper_mark_eV": -2.3}}, "shares_within_0.3_eV_of_the_valence_band_top_percent": {"Np 5f": 86, "Cl 3p": 12, "Sn 5s": 1, "the rest": 1}, "shares_within_0.3_eV_of_the_conduction_band_bottom_percent": {"Np 5f": 94, "Cl 3p": 3, "Sn 5p": 2, "the rest": 2}, "shares_of_the_highest_filled_state_percent": {"Np 5f": 73, "Cl 3p": 22, "Sn 5s": 4, "the rest": 1}, "shares_of_the_lowest_empty_state_percent": {"Np 5f": 89, "Sn 5p": 7, "Cl 3p": 2, "the rest": 2}, "other_spins_edge_below_the_valence_band_top_eV": 0.97, "other_spins_edge_above_the_conduction_band_bottom_eV": 0.59, "top_and_bottom_have_opposite_spins": false}, "structure": {"cell": {"a": 7.397, "c": 12.854}, "sites": [["K", "2b", 0, 0, 0], ["Np", "2c", "1/3", "2/3", 0.25], ["Sn", "2d", "2/3", "1/3", 0.25], ["Cl", "12i", 0.0079, 0.3633, 0.1339]], "relaxed_in": "r²SCAN+U (U = 1 eV on Np)", "starting_structure": "a calculated one from the Alexandria database"}, "ground_state": {"method": "r²SCAN+U", "program": "dft", "energy_above_hull_meV_per_atom": 61, "magnetic_order": "ferromagnetic", "kind_of_order_is_decided_in_this_method": false}, "notes_on_the_results": {"notes": ["Part of Np 6d lies far down, among the s bands, which pull its lower mark down to −15.4 eV, and can pull its centre too, which comes out at −5.72 eV, so neither is given as a value.", "Part of Sn 5p lies far down, among the s bands, which pull its lower mark down to −15.2 eV, and can pull its centre too, which comes out at −5.38 eV, so neither is given as a value.", "The highest energy at which K 3p holds most of the states is −13.14 eV, and the next band begins 6.20 eV above that.", "The remaining notes are on the crystal's structure and ground state.", "The magnetic order is undecided, since the lowest states are too close to rank with confidence. The spins lie 7.4 Å or more apart and hardly couple, so they would be paramagnetic at all but the lowest temperatures.", "The electrons with a U may settle in several states, and this is the lowest that a search found in this cell."]}, "run_times": {"this_property": ["r²SCAN+U single point with density of states (18 atoms, 48 k-points, 405-point k-mesh for the density of states, spin-polarised): 96 s on 16 vCPUs (Intel Xeon)."]}}